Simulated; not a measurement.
{"formula": "Cs3Sb2Br9", "space_group": "P-3m1", "property": "relaxed structure and ground state", "method": {"name": "PBE+D3", "program": "dft", "in_general": "The crystal is relaxed with density functional theory in a plane-wave PAW code, using PBE+D3, with spin. That is PBE, a GGA functional, with the D3(BJ) correction for dispersion forces. DFT starts from a learned potential's guess (PET-MAD or PET-OMat) where that lies near the starting structure, and from the starting structure too where the guess goes far. A few collinear magnetic orders are tried wherever a moment survives, and the relaxation keeps the starting symmetry unless such an order lowers it. All this is at 0 K, for perfectly ordered crystals, without zero-point energy, spin–orbit coupling or a Hubbard U."}, "structure": {"cell": {"a": 7.902, "c": 9.743}, "sites": [["Cs", "1a", 0, 0, 0], ["Cs", "2d", "1/3", "2/3", 0.331], ["Sb", "2d", "1/3", "2/3", 0.8107], ["Br", "3e", 0.5, 0, 0], ["Br", "6i", 0.1682, 0.8318, 0.6619]], "relaxed_in": "PBE+D3", "starting_structure": "a measured one from the Crystallography Open Database", "before_relaxation": {"space_group": "P-3m1", "cell": {"a": 7.93, "c": 9.716}, "sites": [["Cs", "1a", 0, 0, 0], ["Cs", "2d", "1/3", "2/3", 0.315], ["Sb", "2d", "1/3", "2/3", 0.82], ["Br", "3e", 0.5, 0, 0], ["Br", "6i", 0.163, 0.837, 0.655]]}}, "values": {"volume_Å3_per_atom": 37.63, "density_g_per_cm3": 4.29, "formation_energy_eV_per_atom": -1.221, "band_gap_eV": 1.86, "least_direct_gap_eV": 1.86, "magnetic_order": "none"}, "measured": ["Measured at an unlisted temperature: a = 7.930 Å and c = 9.716 Å (Izvestiya Akademii Nauk SSSR, Neorganicheskie Materialy 29, 410, 1993; COD 1537138). The relaxed volume is 0.4% smaller. In the measured cell, the relaxed fractional coordinates put every atom within 0.16 Å of its measured place."], "notes_on_the_results": {"notes": ["Relaxed Cs₃Sb₂Br₉: space group P-3m1, 14 atoms in the primitive cell, 37.63 Å³ per atom, 4.29 g/cm³", "Neighbours: Cs1 has 12 Br (6 at 3.95 and 6 at 4.02 Å) [CsBr₁₂ cuboctahedron]. Cs2 has 12 Br (3 at 3.94 and 9 at 3.95 Å) [CsBr₁₂ cuboctahedron]. Sb has 6 Br (3 at 2.69 and 3 at 2.93 Å) [SbBr₆ octahedron, angles 85 to 94°]. Br1 has 2 Sb at 2.93 Å (180° apart) and 4 Cs at 3.95 Å. Br2 has 1 Sb at 2.69 Å and 4 Cs (1 at 3.94, 2 at 3.95 and 1 at 4.02 Å).", "DFT ends in this structure both from the starting structure and from a learned potential's guess.", "Formation energy: −1.221 eV per atom, from bcc Cs (space group Im-3m), rhombohedral Sb (space group R-3m) and solid Br₂ (space group Cmce).", "Magnetism: no moments survive from a start with parallel spins.", "Band gap (PBE+D3): 1.86 eV, direct, at Γ."]}, "run_times": {"this_calculation": ["PBE+D3 single point, 2 runs (14 atoms, 18 k-points, spin-polarised): 7 s each on 4 vCPUs (AMD EPYC).", "PBE+D3 relaxation, 2 runs (14 atoms, 18 k-points): 9 s (5 steps) and 13 s (7 steps) on 4 vCPUs (AMD EPYC).", "PBE+D3 relaxation (14 atoms, 100 k-points, 2 steps): 8 s on 16 vCPUs (Intel Xeon).", "PBE+D3 single point with band energies, 3 runs (14 atoms, 18 k-points): from 7 s (bands at 15 k-points) to 11 s (bands at 44 k-points) on 4 vCPUs (AMD EPYC), summing to 25 s.", "s-dftd3, D3 dispersion energies at several volumes (14 atoms): 1 s on 4 vCPUs (AMD EPYC).", "Together these used 6.3 vCPU-minutes."]}}